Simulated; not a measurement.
{"formula": "MnO", "space_group": "R-3m", "property": "the optical frequencies, with the atoms that move in each", "method": {"name": "lattice dynamics at Γ, starting from the crystal as relaxed in optB86b-vdW", "program": "VASP 6.6.1", "run_in": "optB86b-vdW", "as_run": ["VASP calculated the vibrations at Γ from displacements in optB86b-vdW, for the relaxed crystal, in its magnetic order."], "in_general": "The harmonic frequencies at the zone centre of the primitive cell are calculated in the ground state's own method and magnetic order, for a metal or an insulator. They leave out the longitudinal shift, anharmonicity and the rest of the zone, so they can't show that a crystal is stable. Against 15 or more crystals' measurements, r²SCAN's and HSE06's highest frequency was typically 2 or 3% off, more if soft. Our DFT code gives the force constants, or VASP the forces on displaced atoms, from which our own scripts take them. The scripts impose the crystal's symmetry and the acoustic sum rule, and find the modes."}, "notes": ["VASP calculated the vibrations at Γ from displacements in optB86b-vdW, for the relaxed crystal, in its magnetic order."], "structure": {"cell": {"a": 3.161, "c": 7.376}, "sites": [["Mn", "3a", 0, 0, 0], ["O", "3b", 0, 0, 0.5]], "relaxed_in": "optB86b-vdW", "starting_structure": "a measured one from the Crystallography Open Database"}, "values": {"lowest_optical_vibration_at_Γ_in_cm⁻¹": 108, "highest_vibration_at_Γ_without_the_longitudinal_shift_in_cm⁻¹": 278}, "notes_on_the_results": {"notes": ["Optical vibrations at Γ in cm⁻¹, each with the element that has the largest share of its kinetic energy: 108 (×2, 77% O), 278 (77% O). In a polar crystal these are the transverse frequencies.", "Each element's frequency in cm⁻¹, if one of its atoms moved in every primitive cell, all in step, with the other atoms held, as a root mean square over sites and directions: Mn 87 and O 161. That leaves out the forces between an atom and its own copies, the nearest 3.1 Å away, so an atom that moved alone could be far faster. The root mean square of all the frequencies at Γ, with the three acoustic ones as zero, is 130 cm⁻¹."]}, "run_times": {"this_calculation": ["VASP, optB86b-vdW forces in one displaced cell for Γ phonons, 2 runs (4 atoms, 500 k-points, spin-polarised): 98 s to 3.3 min each on 16 vCPUs."]}}